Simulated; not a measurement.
{"material": "amorphous Al₆₆Si₂₈Hf₆ oxynitride with 26% N", "family": "amorphous high-κ oxides", "design": {"base": "Al", "second": "Hf", "second_percent": 6, "third": "Si", "third_percent": 28, "fourth": null, "fourth_percent": 0, "nitrogen": 26}, "nominal_atomic_percent": {"Al": 26.64, "Hf": 2.42, "N": 15.51, "O": 44.14, "Si": 11.3}, "method": "One cell of this glass, which learned potentials quenched from the melt and DFT then relaxed. One cell's values scatter about the glass's. Springs kept the hot anions from pairing. So fast a quench leaves more disorder than a real glass has, and the composition may really crystallise or unmix. VASP then calculated the cells in r²SCAN+rVV10 at one k-point, without spin. A cell counts as relaxed if no force is over 0.15 eV/Å. A learned potential proposes how the ions follow a strain or a field, and directions in which it slides are pinned. That can leave one cell's modulus a fifth too high. The moduli are Voigt's averages, an upper bound. Neighbours are counted within 1.32 times the cation's usual distance to its three nearest anions, and their means are over the cations. The mean bond length averages each kind of bond's median. The formation energy is from the elements' crystals and molecules, whose runs had their own cutoff and k-meshes, with no correction. The electrons' responses are plain r²SCAN's. The spectrum is of independent electrons on a finer mesh, with the empty bands raised by HSE06's shift. Tauc's line is fitted where α is 30,000 to 200,000 per cm, and no gap is given where it ends well below the cells' lowest transitions. The index is at 633 nm, from ε∞ in a finite field, with that spectrum's dispersion.", "check_against_measurements": {"summary": "Against measurements on dense films and bulk glasses of oxides and oxynitrides, this method's mean error, and its root-mean-square error in a change, were: density 1% low and 5% (45 cases); Young's modulus 18% low and 21% (29 cases); index 1% high and 3% (34 cases); dielectric constant κ 3% low and 37% (76 cases); Tauc gap 13% low and 23% (31 cases, and 1 with no value). Over amorphous materials of all sorts, they were 1% high and 2% for 50 bond lengths, and 1% high and 13% for 53 coordination numbers. No formation energy or thermal conductivity was compared.", "properties": {"density": {"bar": "met", "least_change_taken_as_resolved": "12%"}, "Young's modulus": {"bar": "missed, with an error in a change of 21% (23% among films), against a bar of 11% and 64% for predicting no change", "least_change_taken_as_resolved": "26%"}, "refractive index": {"bar": "missed, with an error in a change of 4.1% among films, against a bar of 3.5% and 19% for predicting no change", "least_change_taken_as_resolved": "7%"}, "dielectric constant κ": {"bar": "missed, with an error in a change of 37% (45% among films), against a bar of 15% and 90% for predicting no change", "least_change_taken_as_resolved": "57%"}, "Tauc gap": {"bar": "missed, with an error in a change of 23%, against a bar of 9% and 39% for predicting no change", "least_change_taken_as_resolved": "26%"}, "mean bond length": {"bar": "missed, with an error in a change of 2.7% among films, against a bar of 2% and 22% for predicting no change", "least_change_taken_as_resolved": "4%"}, "mean coordination number": {"bar": "missed, with an error in a change of 13% (15% among films), against a bar of 10% and 69% for predicting no change", "least_change_taken_as_resolved": "17%"}}}, "atoms_in_the_cell": {"Al": 26, "Hf": 3, "N": 16, "O": 43, "Si": 11}, "density_g_per_cm3": 3.526, "youngs_modulus_gpa": 155.257, "mean_coordination": 4.525, "mean_bond_length_angstrom": 1.834, "formation_energy_ev_per_atom": -2.596, "static_dielectric_constant": 9.231, "refractive_index": 1.783, "tauc_gap_ev": 5.167, "bulk_modulus_gpa": 127.67, "shear_modulus_gpa": 59.837, "electronic_dielectric_constant": 3.109, "hse06_gap_between_levels_at_gamma_ev": 3.9, "failures": [], "structure_from_the_learned_potential": {"cubic_cell_side_angstrom": 10.523, "positions_angstrom": {"Al": [[5.616, 0.922, 7.286], [8.427, 0.181, 8.424], [5.042, 1.823, 4.301], [5.19, 9.723, 0.889], [3.057, 2.178, 6.78], [1.093, 5.137, 7.232], [5.582, 6.522, 1.254], [6.828, 9.533, 3.931], [0.046, 5.652, 4.203], [8.533, 3.566, 3.178], [9.889, 2.632, 8.453], [10.309, 1.524, 2.157], [1.59, 2.961, 10.521], [9.676, 9.204, 3.205], [1.876, 7.756, 7.656], [8.899, 6.327, 1.373], [10.268, 5.847, 9.491], [2.067, 0.805, 9.368], [6.514, 5.374, 7.913], [4.864, 7.043, 9.257], [5.189, 6.718, 4.158], [7.202, 1.031, 2.154], [0.566, 4.642, 1.935], [4.468, 1.56, 9.968], [1.973, 0.836, 4.347], [9.443, 8.949, 6.276]], "Hf": [[6.964, 2.776, 10.227], [3.503, 4.352, 3.314], [8.477, 1.253, 5.372]], "N": [[1.954, 9.856, 8.305], [8.107, 9.379, 9.776], [8.569, 9.51, 4.673], [5.356, 8.498, 4.029], [10.432, 4.986, 5.841], [3.469, 2.155, 3.328], [2.772, 1.535, 0.411], [6.5, 7.124, 8.58], [0.98, 8.711, 6.22], [9.479, 5.079, 2.807], [9.82, 0.087, 7.129], [7.884, 3.54, 4.948], [1.628, 1.239, 6.092], [3.842, 10.071, 2.135], [9.096, 0.187, 1.808], [6.653, 0.899, 3.961]], "O": [[8.569, 1.788, 9.302], [5.612, 4.412, 6.498], [4.526, 5.654, 8.058], [9.576, 2.096, 3.668], [4.625, 5.961, 2.629], [0.729, 1.906, 9.295], [2.452, 6.291, 6.746], [5.89, 1.667, 8.853], [4.852, 3.26, 0.04], [10.464, 4.308, 8.596], [7.195, 6.094, 1.455], [1.54, 4.944, 3.434], [2.768, 3.929, 6.696], [7.038, 4.366, 9.295], [4.739, 9.94, 7.296], [3.376, 10.349, 4.681], [2.766, 4.242, 1.374], [9.145, 8.155, 1.753], [0.722, 9.794, 3.909], [3.481, 7.963, 8.584], [7.311, 0.581, 6.963], [1.422, 1.034, 2.598], [6.665, 5.928, 4.58], [3.353, 1.66, 8.437], [0.159, 5.758, 0.657], [8.048, 5.169, 7.065], [2.73, 8.026, 3.902], [4.007, 5.635, 5.015], [8.851, 6.768, 9.918], [8.763, 8.059, 7.543], [4.476, 5.799, 0.014], [0.123, 7.429, 3.995], [5.912, 0.991, 0.817], [0.306, 3.009, 1.234], [4.259, 10.197, 9.842], [7.689, 2.758, 1.765], [2.469, 4.143, 9.516], [9.304, 2.702, 6.792], [5.212, 8.027, 0.402], [4.695, 1.841, 6.067], [5.417, 3.596, 4.029], [0.766, 6.648, 8.386], [6.907, 9.522, 1.889]], "Si": [[7.963, 7.795, 8.931], [6.417, 4.42, 5.065], [1.002, 10.401, 6.907], [8.356, 9.421, 0.938], [3.009, 1.067, 2.029], [3.708, 9.571, 8.429], [3.697, 4.405, 10.522], [3.888, 9.234, 3.639], [8.967, 4.238, 6.182], [1.308, 8.405, 4.565], [3.824, 5.243, 6.64]]}}, "structure_relaxed_by_dft": {"cubic_cell_side_angstrom": 10.5, "positions_angstrom": {"Al": [[5.595, 0.926, 7.249], [8.391, 0.183, 8.39], [5.043, 1.836, 4.275], [5.186, 9.711, 0.881], [3.033, 2.171, 6.754], [1.107, 5.13, 7.225], [5.579, 6.525, 1.264], [6.807, 9.515, 3.92], [0.041, 5.644, 4.201], [8.52, 3.562, 3.173], [9.865, 2.624, 8.44], [10.283, 1.526, 2.139], [1.567, 2.957, 10.477], [9.655, 9.151, 3.204], [1.874, 7.75, 7.644], [8.905, 6.31, 1.376], [10.253, 5.835, 9.477], [2.064, 0.786, 9.361], [6.492, 5.349, 7.92], [4.854, 7.026, 9.246], [5.188, 6.706, 4.165], [7.201, 1.023, 2.14], [0.613, 4.641, 1.937], [4.452, 1.568, 9.926], [1.917, 0.805, 4.336], [9.41, 8.902, 6.248]], "Hf": [[6.946, 2.755, 10.216], [3.5, 4.356, 3.323], [8.473, 1.248, 5.354]], "N": [[1.948, 9.826, 8.283], [8.092, 9.352, 9.735], [8.538, 9.469, 4.659], [5.332, 8.481, 4.007], [10.415, 4.976, 5.841], [3.481, 2.168, 3.295], [2.759, 1.546, 0.402], [6.483, 7.106, 8.541], [0.97, 8.683, 6.205], [9.477, 5.068, 2.8], [9.779, 0.063, 7.102], [7.874, 3.529, 4.944], [1.598, 1.238, 6.076], [3.833, 10.058, 2.114], [9.073, 0.196, 1.783], [6.645, 0.9, 3.946]], "O": [[8.545, 1.78, 9.277], [5.594, 4.392, 6.508], [4.51, 5.621, 8.072], [9.559, 2.084, 3.662], [4.629, 5.946, 2.634], [0.721, 1.879, 9.266], [2.46, 6.291, 6.733], [5.87, 1.678, 8.813], [4.828, 3.256, 0.046], [10.441, 4.29, 8.595], [7.195, 6.113, 1.482], [1.548, 4.943, 3.46], [2.749, 3.923, 6.684], [7.012, 4.373, 9.321], [4.734, 9.91, 7.266], [3.329, 10.31, 4.661], [2.737, 4.265, 1.382], [9.153, 8.142, 1.732], [0.707, 9.786, 3.91], [3.48, 7.945, 8.572], [7.289, 0.592, 6.93], [1.416, 1.039, 2.584], [6.663, 5.934, 4.622], [3.332, 1.647, 8.407], [0.168, 5.749, 0.661], [8.026, 5.117, 7.084], [2.708, 7.998, 3.854], [4.009, 5.629, 5.018], [8.829, 6.742, 9.899], [8.771, 7.991, 7.519], [4.465, 5.8, 0.037], [0.109, 7.423, 3.973], [5.912, 0.993, 0.797], [0.301, 3.01, 1.225], [4.246, 10.188, 9.816], [7.68, 2.757, 1.763], [2.456, 4.145, 9.491], [9.3, 2.679, 6.776], [5.223, 8.022, 0.387], [4.667, 1.839, 6.036], [5.416, 3.607, 4.028], [0.784, 6.628, 8.383], [6.896, 9.506, 1.883]], "Si": [[7.95, 7.764, 8.899], [6.414, 4.414, 5.077], [0.982, 10.375, 6.891], [8.344, 9.402, 0.922], [3.005, 1.079, 2.02], [3.705, 9.551, 8.405], [3.68, 4.41, 0.007], [3.865, 9.212, 3.611], [8.958, 4.22, 6.18], [1.306, 8.388, 4.553], [3.821, 5.23, 6.641]]}}, "run_times": ["melt and quench on the learned potential PET-MAD-S 1.6 (with VASP's single points, to correct its pressure), 6 runs (97 to 104 atoms): 6,421 to 7,418 s each on 4 vCPUs (AMD EPYC).", "r²SCAN+rVV10 relaxation in VASP, 6 runs (97 to 104 atoms): 212 to 471 s each on 16 vCPUs (AMD EPYC, Intel Xeon).", "r²SCAN response to a field in VASP, 4 runs (97 to 104 atoms): 531 to 1,048 s each on 16 vCPUs (AMD EPYC, Intel Xeon).", "r²SCAN+rVV10 force constants in VASP, 4 runs (97 to 104 atoms): 484 to 602 s each on 16 vCPUs (AMD EPYC, Intel Xeon).", "r²SCAN+rVV10 elastic constants in VASP, 6 runs (97 to 104 atoms): 597 to 1,151 s each on 16 vCPUs (AMD EPYC, Intel Xeon).", "HSE06 levels in VASP, 4 runs (97 to 104 atoms): 76 to 159 s each on 16 vCPUs (AMD EPYC, Intel Xeon).", "r²SCAN optical spectrum in VASP, 4 runs (97 to 104 atoms): 345 to 779 s each on 16 vCPUs (AMD EPYC, Intel Xeon).", "r²SCAN response to a field in VASP (again, by damped steps, as the Born charges had missed their sum rule) (99 atoms): 1,623 s on 16 vCPUs (AMD EPYC)."]}